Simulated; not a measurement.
{"formula": "IrAs2", "space_group": "P2_1/c", "property": "relaxed structure and formation energy", "method": {"name": "r²SCAN", "program": "our DFT code", "known_error": "On compounds other than oxides and halides in our tests, it missed measured formation enthalpies by 0.06 eV per atom and volumes by 1.6% on average. Its competing phases and elements may have used any of our builds. Put on one zero, their energies agreed within 0.13 meV per atom in nine of ten, but about one magnetic run in fifty ended in another state."}, "notes": ["A learned potential took the relaxation's first steps, and DFT finished it. No distortion of lower symmetry was looked for, except any that an order of spins or orbitals brings, so the crystal may be unstable against one.", "The values with spin–orbit coupling rest on a further run, with no atom moved. All the others leave it out.", "The hull is built from a list of measured and predicted phases of these elements, in the same method. Most of those were relaxed by a learned potential and then loosely by DFT, which in a few left the potential's cell as it was.", "In our tests the cohesive energies of 22 transition metals missed by 0.4 eV per atom on average, and a compound carries its elements' errors in proportion.", "A label such as As1 counts that element's sites, in the structure's order.", "The formation energy is relative to fcc Ir and black As (not its usual form)."], "structure": {"cell": {"a": 6.09, "b": 6.097, "c": 6.189, "beta": 112.89}, "sites": [["Ir", "4e", 0.2275, 0.0004, 0.2085], ["As", "4e", 0.1616, 0.1291, 0.8161], ["As", "4e", 0.3456, 0.6256, 0.1265]], "relaxed_in": "r²SCAN", "before_relaxation": {"source": "a measured one from the Crystallography Open Database", "space_group": "P2_1/c", "cell": {"a": 6.055, "b": 6.072, "c": 6.159, "beta": 113.2}, "sites": [["Ir", "4e", 0.218, 0, 0.207], ["As", "4e", 0.162, 0.134, 0.818], ["As", "4e", 0.349, 0.625, 0.13]]}}, "values": {"formation_energy_eV_per_atom": -0.555, "energy_above_hull_meV_per_atom": 0, "cohesive_energy_eV_per_atom": 4.84, "band_gap_eV": 0.91, "gap_is_direct": false, "least_direct_gap_eV": 1.2, "density_g_per_cm3": 10.73, "volume_Å3_per_atom": 17.64, "magnetic_order": "none", "formation_energy_with_spin_orbit_eV_per_atom": -0.546, "band_gap_with_spin_orbit_eV": 0.87, "least_direct_gap_with_spin_orbit_eV": 1.18, "dimensions_of_bonding": 3, "is_polar": false, "nearest_neighbours_Å": {"Ir–As": 2.43, "As–As": 2.46}, "neighbours": {"Ir": "6 As at 2.43 to 2.52 Å and 1 Ir at 2.96 Å [IrAs₆ octahedron, angles 81 to 105°]", "As1": "3 Ir (2 at 2.43 and 1 at 2.45 Å) and 1 As at 2.46 Å", "As2": "1 As at 2.46 Å and 3 Ir (2 at 2.51 and 1 at 2.52 Å)"}, "lowest_mixture_of_other_formulas": [{"formula": "IrAs3", "space_group": "Im-3", "share_of_atoms": 0.889, "formation_energy_eV_per_atom": -0.495, "structure_is_from": "the Materials Project"}, {"formula": "Ir", "share_of_atoms": 0.111}], "energy_above_that_mixture_meV_per_atom": -115}, "measured": ["Measured at an unlisted temperature: a = 6.055 Å, b = 6.072 Å, c = 6.159 Å and β = 113.20° (Acta Chemica Scandinavica, 1971; COD 9009907). The relaxed volume is 1.7% larger. In the measured cell, the relaxed fractional coordinates put every atom within 0.06 Å of its measured place. One Ir atom's nearest Ir in the measured crystal lies at 2.86 Å, and in the relaxed one those two lie 2.96 Å apart. Either the calculation or the measurement may be at fault, since published coordinates are often much less sure than the cell.", "Measured: density 10.92 g/cm³ (arsenopyrite, 298 K).", "Measured: density 10.86 g/cm³ (300 K).", "Measured: optical gap 1.0 eV (300 K, direct, approximate).", "Measured: optical gap 1.0 eV (arsenopyrite type, powder, 298 K, approximate value, diffuse reflectance).", "Measured: volume 17.34 Å³/atom (diffraction)."], "notes_on_the_results": {"notes": ["Through its 6 As, Ir shares edges with 2 Ir, and corners with 8 Ir (Ir–As–Ir 120 to 126°).", "An estimate puts this formula's other structure higher. It rests on a stored DFT result in ABINIT's r²SCAN, shifted by a fit to the scale of our DFT code's r²SCAN. Only the shift depends on a structure that a learned potential relaxed. The nearest is in space group Pnnm, and is estimated to lie about 80 meV per atom higher.", "The relaxed crystal is itself among the listed phases, one from the Materials Project, and the Materials Project or the COD lists a sample in its space group.", "No moments survive from a start with parallel spins.", "The band gap is indirect, from the zone-boundary point k = (0.5, 0, 0) to Γ. The least direct gap lies at a point near k = (0.43, 0.49, −0.54). Here k is in the reciprocal axes of the conventional cell.", "At its size, the gap in r²SCAN is typically 20 to 40% too narrow, by our tests, and can be under half the real one."]}, "run_times": {"relaxation_and_ground_state": ["Our DFT code, r²SCAN single point, 4 runs (12 atoms): from 11 s (60 k-points) to 21 s (180 k-points) on 4 vCPUs (AMD EPYC), summing to 67 s.", "Our DFT code, r²SCAN relaxation (12 atoms, 96 k-points, 7 steps): 9 s on 16 vCPUs (AMD EPYC).", "Our DFT code, r²SCAN single point with band energies, 3 runs (12 atoms, 5×5×5 k-mesh): from 9 s (bands at 44 k-points) to 15 s (bands at 192 k-points) on 16 vCPUs (AMD EPYC), summing to 34 s.", "Our DFT code, r²SCAN single point with band energies, 2 runs (12 atoms, 5×5×5 k-mesh): 19 s (bands at 26 k-points) and 20 s (bands at 27 k-points) on 4 vCPUs (AMD EPYC).", "Our DFT code, r²SCAN+SOC single point with band energies (12 atoms, 60 k-points, bands at 15 k-points): 18 s on 16 vCPUs (AMD EPYC).", "Together these used 23 vCPU-minutes."]}}